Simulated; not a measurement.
{"formula": "BaMg4Ag2Au", "space_group": "R-3m", "property": "orbital make-up of the electronic states", "method": {"name": "r²SCAN, with Löwdin's projections of the states", "program": "our DFT code", "known_error": "In our tests on 61 crystals, our DFT code and VASP agreed within 0.05 eV on a centre and 1 point on a share nine times in ten, but another choice of orbitals often changes a share by 10 to 60% of itself, and typically moves a centre by 0.1 eV, or by 0.3 for an early metal's d and 0.7 for a metal's p."}, "notes": ["Our DFT code projects the states on free atoms' orbitals, made orthogonal by Löwdin's method, and our own script averages over energy, so counts and shares are approximate.", "A shell's centre is the mean energy of the middle 80% of its filled states, over all its element's atoms, and its marks are the means around their 10% and 90% points. Its count includes its share of the bonds, so a formally empty shell has one too.", "Energies are from the Fermi level, and states are counted down to −12 eV, or −17 for Ba 5p. A shell may have gaps between its marks, so its centre is a mean and needn't be a level. Weight in a distant band can pull a mark far out, and the centre too.", "Densities of states are of both spins, and are converged to about 5%, except beside narrow peaks and in dips. Those at the Fermi level are averaged over about 0.1 eV, so beside a steep edge they take in its tail.", "The empty d shell of Ba is projected on for the shares, and not for the counts.", "The d shell of Ba is wide enough to take in part of the neighbours' states, so its weight at the Fermi level can be too high.", "These states are calculated without spin–orbit coupling, which would split Au 5d and Ba 5p."], "caution": "Some of these results are doubtful; see the notes after them.", "values": {"filled_shells": {"Ba 5p": {"electrons_per_atom": 6.0, "centre_eV": -14.16, "lower_mark_eV": -14.3, "upper_mark_eV": -14.1}, "Ag 4d": {"electrons_per_atom": 9.9, "centre_eV": -5.04, "lower_mark_eV": -5.6, "upper_mark_eV": -4.6}, "Au 5d": {"electrons_per_atom": 9.8, "centre_eV": -5.17, "lower_mark_eV": -5.8, "upper_mark_eV": -4.3}}, "states_at_the_fermi_level_per_eV_per_atom": 0.52, "mean_states_per_eV_per_atom_in_ranges_from_the_fermi_level": {"−1.5 to 0 eV": 0.41, "−0.3 to 0 eV": 0.49, "0 to 0.3 eV": 0.46, "0 to 1.5 eV": 0.42}, "shares_at_the_fermi_level_percent": {"Ba 5d": 30, "Ag 4d": 1, "Au 5d": 1, "the rest": 67}, "states_at_the_fermi_level_per_eV_per_atom_of_its_element": {"Ba 5d": 1.26, "Ag 4d": 0.027, "Au 5d": 0.043}}, "structure": {"cell": {"a": 4.681, "c": 31.014}, "sites": [["Ba", "3a", 0, 0, 0], ["Mg", "6c", 0, 0, 0.1389], ["Mg", "6c", 0, 0, 0.4147], ["Ag", "6c", 0, 0, 0.2395], ["Au", "3b", 0, 0, 0.5]], "relaxed_in": "r²SCAN", "starting_structure": "a calculated one from the Alexandria database"}, "ground_state": {"method": "r²SCAN", "program": "our DFT code", "energy_above_hull_meV_per_atom": 99, "magnetic_order": "ferromagnetic", "kind_of_order_is_decided_in_this_method": false}, "notes_on_the_results": {"notes": ["Within 1.5 eV of the Fermi level the density of states, per eV and atom and averaged over about 0.1 eV, is highest (0.54) at −0.05 eV. Within 1.5 eV of the Fermi level it is lowest (0.34) at −1.35 eV.", "The rest of the states lies in shells that aren't named, such as most elements' outer s, or in no orbital, as between the atoms. At the Fermi level it is so large that the named shells are a poor description. Most metals' empty p shells aren't projected on, so their neighbours' counts and shares take in part of that weight.", "The remaining notes are on the crystal's structure and ground state.", "The magnetic order is undecided, since no order with opposed spins was tried. DFT often gives a metal weak moments that the real one lacks, so this one's may not be real."]}, "run_times": {"this_property": ["Our DFT code, r²SCAN single point with density of states, 6 runs (8 atoms, 16×16×16 k-mesh for the density of states, spin-polarised): from 75 s (9×9×9 k-mesh) to 2.1 min (13×13×13 k-mesh) on 16 vCPUs, summing to 10 min.", "Of these, the runs added for the analysis of the shells (methods run: r²SCAN) used 79 vCPU-minutes.", "Of these, the runs added for the analysis of the Fermi level (methods run: r²SCAN) used 83 vCPU-minutes.", "A calculation may also rest on runs that weren't added for it."]}}